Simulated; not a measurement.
{"material": "ScPt on AlGaN₂(10-10)", "family": "contacts to nitride semiconductors", "design": {"semiconductor": "AlGaN2", "face": "(10-10)", "contact": "ScPt"}, "name": "ScPt on AlGaN₂(10-10)", "semiconductor": "AlGaN2", "semiconductor_face": "(10-10)", "contact": "ScPt", "contact_structure": "relaxed from COD 1523662", "contact_space_group": "Pm-3m", "spin": "none, so any magnetic order is left out", "terminating_element": null, "segregated_element": null, "method": "Periodic cells of alternating semiconductor and contact, each with two interfaces and its own orientation of the contact, which takes the strain. The learned potential PET-MAD chose each cell's endings and arrangement. Our DFT code then relaxed all but the semiconductor's middle in r²SCAN (PAW, 480 eV). A barrier joins r²SCAN's Fermi level to the bulk's HSE06 band edges through the electrostatic potential in that middle, with spin–orbit coupling in the valence edge. It is the named face's, and the interface energy is the mean of that face's and the opposite one's. The interface energy is against the bulk semiconductor and the strained contact, whose strain energy is the learned potential's, at the chemical potentials given, which are in the middle of any range that is left free, and against the pure element for any added atoms. That with no reservoir has each cell at the potentials that favour it least, of those that the two crystals allow with the difference between the two mixed elements held as given. A relaxation has settled once its forces are under 0.12 eV/Å and the next step promises under 0.03 eV, or once they are under 0.35 eV/Å and two steps have gained under 0.03 eV.", "check_against_measurements": {"summary": "This method failed its comparison with measurements on such contacts. Against published electron barriers of 13 contacts on GaN and AlN, it was 1.16 eV off (root mean square), though studies of n-type and p-type layers differ by more than that among themselves. Within one study, the difference between two contacts was 1.00 eV off, which is worse than the 0.42 eV of predicting none. AlGaN₂, BN, most compounds and interface energies are unchecked. That comparison came before the search was made to favour stoichiometric faces, and a rerun of most of its cases was still worse than predicting none. The calculated gaps of GaN and AlN are 3.15 and 5.61 eV, against a measured 3.43 (Liu et al., MRS Proceedings) and 6.02 (Physical Review B 82, 075208, 2010). So these values are this method's, and aren't known to be a real contact's.", "properties": {}}, "notes": ["this face is nonpolar, but the ordered crystal's two sides differ, so the barrier is one side's, and is rough, as the potential's slope in the semiconductor's middle is followed in a straight line to the face", "every interface is clean and at 0 K; the search lets the outer 3 to 4 Å of each crystal mix, which for a reactive metal can take up most or all of the contact, as that may be only 11 Å thick", "the search is short and can miss the lowest arrangement, and the barriers have no image lowering or band bending", "the k-mesh is shifted to leave out the zone's centre, so states at a band's very edge aren't sampled; a negative barrier means that the Fermi level lies in the band, and its size is rough", "VASP supplied the band edges' small steps from the k-mesh to the true extrema, and the spin–orbit shift", "the two mixed elements' chemical potentials differ as the energies of formation of AlN and GaN do, or as nearly as the contact allows", "in choosing the cells, any more or less N than a stoichiometric face has was priced at whichever end of the semiconductor's range of chemical potentials favours it least", "AlGaN₂ is an ordered crystal, which stands for the alloy with equal parts"], "caution": "Some of these results are doubtful; see the notes after them.", "electron_barrier_eV": 2.01, "hole_barrier_eV": 2.18, "hse06_band_gap_eV": 4.18, "interface_energy_J_per_m2": -0.2, "interface_energy_with_no_reservoir_J_per_m2": 1.44, "values_are": "means over the cells", "cells_without_a_result": 0, "barrier_standard_error_eV": 0.27, "barrier_standard_error_is": "from the 0.27 eV by which such a contact's cells usually scatter", "chemical_potentials_against_the_elements_eV": {"Al": -2.6, "Ga": -0.65, "N": -0.65, "Sc": -1.32, "Pt": -1.32}, "cells": [{"contact_face": "(100)", "contact_strains_percent": [3.5, -4.2], "area_angstrom2": 64.1, "formula": "Al30Ga32N68Pt24Sc31", "electron_barrier_eV": 2.01, "hole_barrier_eV": 2.18, "interface_energy_J_per_m2": -0.2, "rough_electron_barrier_at_the_opposite_face_eV": 1.94, "k_mesh": [4, 4, 1], "largest_force_eV_per_angstrom": 0.026, "relaxation_settled": true, "thickest_mixed_layer_angstrom": 2.3, "contact_atoms": 55, "contact_atoms_over_3.6_angstrom_from_the_semiconductors": 30, "structure_from_the_learned_potential": {"lattice_angstrom": [[6.291, 0.0, 0.0], [0.0, 10.195, 0.0], [-0.127, 3.4, 37.822]], "species": ["Sc", "Sc", "Sc", "Sc", "Sc", "Sc", "Pt", "Pt", "Pt", "Pt", "Pt", "Ga", "Pt", "Sc", "Sc", "Sc", "Sc", "Sc", "Ga", "N", "Sc", "N", "N", "Sc", "N", "N", "Al", "Al", "N", "Al", "Al", "N", "N", "N", "N", "N", "N", "Ga", "Ga", "Ga", "Ga", "Al", "N", "Al", "N", "Al", "N", "Al", "N", "Ga", "N", "Ga", "N", "Ga", "N", "Ga", "N", "Al", "N", "Al", "N", "Al", "N", "Al", "N", "Ga", "N", "Ga", "N", "Ga", "N", "Ga", "N", "Al", "N", "Al", "N", "Al", "N", "Al", "N", "Ga", "N", "Ga", "N", "Ga", "N", "Ga", "N", "Al", "N", "Al", "N", "Al", "N", "Al", "N", "Ga", "N", "Ga", "N", "Ga", "N", "Ga", "N", "Al", "N", "Al", "N", "Al", "N", "Al", "N", "Ga", "N", "Ga", "N", "Ga", "N", "Ga", "N", "Al", "Al", "Al", "Al", "N", "N", "N", "N", "N", "N", "N", "N", "Ga", "Ga", "Ga", "Ga", "Al", "Al", "N", "Sc", "N", "N", "N", "Sc", "N", "N", "N", "N", "Ga", "Ga", "Sc", "Sc", "Sc", "Sc", "Pt", "Pt", "Pt", "Pt", "Pt", "Pt", "Sc", "Sc", "Sc", "Sc", "Sc", "Sc", "Pt", "Pt", "Pt", "Pt", "Pt", "Pt", "Sc", "Sc", "Sc", "Sc", "Sc", "Sc", "Pt", "Pt", "Pt", "Pt", "Pt", "Pt"], "cartesian_positions_angstrom": [[3.257, 2.774, -15.591], [0.074, 2.774, -15.364], [3.248, 9.349, -15.263], [0.1, 9.421, -15.184], [3.331, 6.248, -15.068], [0.125, 6.297, -15.048], [4.708, 0.979, -14.046], [1.776, 4.439, -13.911], [1.758, 1.057, -13.971], [1.702, 7.999, -13.34], [4.927, 7.845, -13.128], [3.491, 2.922, -12.797], [6.192, 2.906, -12.585], [6.254, 0.138, -11.871], [3.24, 10.114, -11.822], [6.245, 5.494, -11.771], [3.108, 5.63, -11.761], [1.665, 2.416, -10.675], [4.606, 7.68, -10.528], [1.573, 0.236, -10.515], [1.464, 7.942, -10.492], [1.52, 5.848, -10.473], [4.717, 0.559, -10.47], [4.758, 2.614, -10.456], [4.676, 5.587, -10.424], [1.572, 3.215, -8.747], [1.563, 5.146, -8.693], [4.725, 10.202, -8.663], [4.732, 8.291, -8.668], [4.709, 5.129, -8.598], [1.577, 10.196, -8.601], [4.72, 3.253, -8.541], [1.571, 8.326, -8.528], [3.153, 0.596, -7.733], [6.291, 0.597, -7.732], [3.123, 5.683, -7.724], [0.006, 5.681, -7.721], [3.131, 2.56, -7.71], [0.021, 2.56, -7.708], [3.154, 7.632, -7.703], [6.284, 7.627, -7.688], [3.149, 0.012, -5.897], [3.155, 8.312, -5.907], [3.14, 5.107, -5.896], [3.134, 3.212, -5.91], [-0.001, 0.014, -5.896], [-0.009, 8.315, -5.901], [0.004, 5.105, -5.894], [0.01, 3.211, -5.908], [1.573, 7.647, -4.994], [1.573, 5.681, -4.994], [1.573, 2.55, -4.994], [1.573, 0.584, -4.994], [4.718, 7.647, -4.994], [4.718, 5.681, -4.994], [4.718, 2.55, -4.994], [4.718, 0.584, -4.994], [4.718, 0.012, -3.178], [4.718, 8.314, -3.178], [4.718, 5.109, -3.178], [4.718, 3.217, -3.178], [1.573, 0.012, -3.178], [1.573, 8.314, -3.178], [1.573, 5.109, -3.178], [1.573, 3.217, -3.178], [3.145, 7.647, -2.27], [3.145, 5.681, -2.27], [3.145, 2.55, -2.27], [3.145, 0.584, -2.27], [0.0, 7.647, -2.27], [0.0, 5.681, -2.27], [0.0, 2.55, -2.27], [0.0, 0.584, -2.27], [0.0, 0.012, -0.454], [0.0, 8.314, -0.454], [0.0, 5.109, -0.454], [0.0, 3.217, -0.454], [3.145, 0.012, -0.454], [3.145, 8.314, -0.454], [3.145, 5.109, -0.454], [3.145, 3.217, -0.454], [4.718, 7.647, 0.454], [4.718, 5.681, 0.454], [4.718, 2.55, 0.454], [4.718, 0.584, 0.454], [1.573, 7.647, 0.454], [1.573, 5.681, 0.454], [1.573, 2.55, 0.454], [1.573, 0.584, 0.454], [1.573, 0.012, 2.27], [1.573, 8.314, 2.27], [1.573, 5.109, 2.27], [1.573, 3.217, 2.27], [4.718, 0.012, 2.27], [4.718, 8.314, 2.27], [4.718, 5.109, 2.27], [4.718, 3.217, 2.27], [0.0, 7.647, 3.178], [0.0, 5.681, 3.178], [0.0, 2.55, 3.178], [0.0, 0.584, 3.178], [3.145, 7.647, 3.178], [3.145, 5.681, 3.178], [3.145, 2.55, 3.178], [3.145, 0.584, 3.178], [3.145, 0.012, 4.994], [3.145, 8.314, 4.994], [3.145, 5.109, 4.994], [3.145, 3.217, 4.994], [0.0, 0.012, 4.994], [0.0, 8.314, 4.994], [0.0, 5.109, 4.994], [0.0, 3.217, 4.994], [1.574, 7.652, 5.909], [1.577, 5.689, 5.886], [1.572, 2.555, 5.909], [1.573, 0.59, 5.886], [4.717, 7.652, 5.908], [4.713, 5.689, 5.887], [4.72, 2.554, 5.909], [4.717, 0.59, 5.886], [4.728, 5.11, 7.678], [1.564, 5.112, 7.678], [1.556, 10.218, 7.679], [4.737, 10.216, 7.678], [1.569, 3.22, 7.751], [4.723, 3.218, 7.751], [1.576, 8.322, 7.758], [4.716, 8.32, 7.758], [6.291, 5.7, 8.531], [3.146, 0.612, 8.543], [6.291, 0.602, 8.566], [3.146, 5.694, 8.585], [0.001, 7.638, 8.647], [3.146, 2.578, 8.665], [0.001, 2.55, 8.687], [3.146, 7.662, 8.677], [3.147, 0.074, 10.297], [3.146, 5.068, 10.337], [3.148, 3.205, 10.529], [0.003, 5.161, 10.561], [0.001, 8.092, 10.57], [3.148, 8.355, 10.553], [0.002, 3.033, 10.614], [0.003, 10.23, 10.612], [4.53, 5.672, 11.454], [1.763, 5.671, 11.459], [4.526, 0.562, 11.49], [1.769, 0.562, 11.494], [4.716, 7.638, 11.557], [1.58, 7.636, 11.549], [4.688, 2.607, 11.795], [1.608, 2.608, 11.794], [3.154, 9.942, 12.852], [3.155, 5.728, 12.985], [4.588, 7.858, 14.235], [1.674, 7.857, 14.22], [1.547, 4.049, 14.444], [4.711, 4.043, 14.456], [1.529, 1.186, 14.567], [4.726, 1.185, 14.589], [6.274, 6.063, 15.548], [6.276, 9.462, 15.72], [3.127, 2.691, 16.095], [3.125, 9.499, 15.959], [3.132, 6.023, 15.93], [6.282, 2.728, 16.164], [4.751, 4.575, 17.71], [4.733, 0.862, 17.667], [4.747, 7.71, 17.437], [1.497, 4.607, 17.705], [1.536, 0.87, 17.709], [1.493, 7.698, 17.388], [3.122, 2.702, 19.215], [3.131, 9.424, 19.237], [3.123, 6.197, 19.202], [6.292, 2.678, 19.275], [6.286, 9.41, 19.189], [6.267, 6.206, 19.314], [4.698, 4.284, 20.805], [4.713, 0.978, 20.766], [4.741, 8.106, 21.057], [1.54, 4.348, 20.843], [1.555, 0.893, 20.907], [1.532, 8.028, 20.972]]}, "structure_relaxed_in_r2scan": {"lattice_angstrom": [[6.291, 0.0, 0.0], [0.0, 10.195, 0.0], [-0.193, 3.441, 37.902]], "species": ["Sc", "Sc", "Sc", "Sc", "Sc", "Sc", "Pt", "Pt", "Pt", "Pt", "Pt", "Ga", "Pt", "Sc", "Sc", "Sc", "Sc", "Sc", "Ga", "N", "Sc", "N", "N", "Sc", "N", "N", "Al", "Al", "N", "Al", "Al", "N", "N", "N", "N", "N", "N", "Ga", "Ga", "Ga", "Ga", "Al", "N", "Al", "N", "Al", "N", "Al", "N", "Ga", "N", "Ga", "N", "Ga", "N", "Ga", "N", "Al", "N", "Al", "N", "Al", "N", "Al", "N", "Ga", "N", "Ga", "N", "Ga", "N", "Ga", "N", "Al", "N", "Al", "N", "Al", "N", "Al", "N", "Ga", "N", "Ga", "N", "Ga", "N", "Ga", "N", "Al", "N", "Al", "N", "Al", "N", "Al", "N", "Ga", "N", "Ga", "N", "Ga", "N", "Ga", "N", "Al", "N", "Al", "N", "Al", "N", "Al", "N", "Ga", "N", "Ga", "N", "Ga", "N", "Ga", "N", "Al", "Al", "Al", "Al", "N", "N", "N", "N", "N", "N", "N", "N", "Ga", "Ga", "Ga", "Ga", "Al", "Al", "N", "Sc", "N", "N", "N", "Sc", "N", "N", "N", "N", "Ga", "Ga", "Sc", "Sc", "Sc", "Sc", "Pt", "Pt", "Pt", "Pt", "Pt", "Pt", "Sc", "Sc", "Sc", "Sc", "Sc", "Sc", "Pt", "Pt", "Pt", "Pt", "Pt", "Pt", "Sc", "Sc", "Sc", "Sc", "Sc", "Sc", "Pt", "Pt", "Pt", "Pt", "Pt", "Pt"], "cartesian_positions_angstrom": [[3.32, 2.735, -15.581], [0.157, 2.713, -15.406], [3.318, 9.295, -15.309], [0.171, 9.354, -15.26], [3.391, 6.195, -15.054], [0.212, 6.247, -15.04], [4.781, 0.903, -14.078], [1.853, 4.354, -13.871], [1.804, 0.984, -14.024], [1.788, 7.971, -13.405], [4.971, 7.887, -13.288], [3.513, 2.805, -12.791], [6.176, 2.925, -12.605], [6.252, 0.16, -11.847], [3.251, 10.065, -11.778], [6.234, 5.52, -11.774], [3.095, 5.689, -11.763], [1.655, 2.435, -10.677], [4.582, 7.733, -10.566], [1.576, 0.253, -10.496], [1.443, 7.931, -10.484], [1.514, 5.838, -10.463], [4.714, 0.582, -10.444], [4.77, 2.628, -10.458], [4.666, 5.582, -10.449], [1.575, 3.212, -8.74], [1.562, 5.141, -8.69], [4.723, 10.199, -8.652], [4.732, 8.297, -8.649], [4.706, 5.135, -8.618], [1.578, 10.196, -8.596], [4.724, 3.258, -8.533], [1.569, 8.33, -8.519], [3.152, 0.599, -7.72], [6.292, 0.6, -7.72], [3.125, 5.686, -7.722], [0.002, 5.682, -7.72], [3.134, 2.56, -7.717], [0.022, 2.559, -7.714], [3.159, 7.636, -7.714], [6.278, 7.63, -7.697], [3.147, 0.01, -5.903], [3.153, 8.311, -5.898], [3.14, 5.11, -5.908], [3.136, 3.213, -5.902], [-0.001, 0.012, -5.903], [-0.007, 8.313, -5.892], [0.002, 5.107, -5.906], [0.011, 3.212, -5.9], [1.573, 7.647, -4.994], [1.573, 5.681, -4.994], [1.573, 2.55, -4.994], [1.573, 0.584, -4.994], [4.718, 7.647, -4.994], [4.718, 5.681, -4.994], [4.718, 2.55, -4.994], [4.718, 0.584, -4.994], [4.718, 0.012, -3.178], [4.718, 8.314, -3.178], [4.718, 5.109, -3.178], [4.718, 3.217, -3.178], [1.573, 0.012, -3.178], [1.573, 8.314, -3.178], [1.573, 5.109, -3.178], [1.573, 3.217, -3.178], [3.145, 7.647, -2.27], [3.145, 5.681, -2.27], [3.145, 2.55, -2.27], [3.145, 0.584, -2.27], [0.0, 7.647, -2.27], [0.0, 5.681, -2.27], [0.0, 2.55, -2.27], [0.0, 0.584, -2.27], [0.0, 0.012, -0.454], [0.0, 8.314, -0.454], [0.0, 5.109, -0.454], [0.0, 3.217, -0.454], [3.145, 0.012, -0.454], [3.145, 8.314, -0.454], [3.145, 5.109, -0.454], [3.145, 3.217, -0.454], [4.718, 7.647, 0.454], [4.718, 5.681, 0.454], [4.718, 2.55, 0.454], [4.718, 0.584, 0.454], [1.573, 7.647, 0.454], [1.573, 5.681, 0.454], [1.573, 2.55, 0.454], [1.573, 0.584, 0.454], [1.573, 0.012, 2.27], [1.573, 8.314, 2.27], [1.573, 5.109, 2.27], [1.573, 3.217, 2.27], [4.718, 0.012, 2.27], [4.718, 8.314, 2.27], [4.718, 5.109, 2.27], [4.718, 3.217, 2.27], [0.0, 7.647, 3.178], [0.0, 5.681, 3.178], [0.0, 2.55, 3.178], [0.0, 0.584, 3.178], [3.145, 7.647, 3.178], [3.145, 5.681, 3.178], [3.145, 2.55, 3.178], [3.145, 0.584, 3.178], [3.145, 0.012, 4.994], [3.145, 8.314, 4.994], [3.145, 5.109, 4.994], [3.145, 3.217, 4.994], [0.0, 0.012, 4.994], [0.0, 8.314, 4.994], [0.0, 5.109, 4.994], [0.0, 3.217, 4.994], [1.575, 7.653, 5.917], [1.577, 5.692, 5.879], [1.571, 2.554, 5.917], [1.573, 0.592, 5.882], [4.716, 7.652, 5.916], [4.713, 5.691, 5.878], [4.72, 2.555, 5.917], [4.718, 0.592, 5.881], [4.725, 5.117, 7.678], [1.566, 5.117, 7.678], [1.556, 10.22, 7.685], [4.735, 10.219, 7.682], [1.566, 3.224, 7.749], [4.724, 3.224, 7.749], [1.578, 8.324, 7.756], [4.712, 8.324, 7.754], [6.291, 5.703, 8.515], [3.147, 0.623, 8.534], [6.289, 0.601, 8.566], [3.146, 5.704, 8.572], [-0.001, 7.641, 8.65], [3.144, 2.579, 8.668], [-0.0, 2.548, 8.696], [3.146, 7.667, 8.701], [3.146, 0.087, 10.284], [3.144, 5.073, 10.325], [3.14, 3.21, 10.509], [-0.001, 5.195, 10.554], [-0.004, 8.09, 10.561], [3.149, 8.377, 10.556], [-0.002, 3.051, 10.606], [-0.011, 10.226, 10.624], [4.521, 5.68, 11.429], [1.767, 5.687, 11.421], [4.514, 0.605, 11.48], [1.761, 0.591, 11.448], [4.719, 7.651, 11.592], [1.568, 7.655, 11.584], [4.679, 2.64, 11.778], [1.604, 2.618, 11.782], [3.117, 9.901, 12.808], [3.137, 5.763, 12.956], [4.644, 7.846, 14.25], [1.641, 7.847, 14.237], [1.553, 4.063, 14.448], [4.736, 4.065, 14.45], [1.552, 1.155, 14.56], [4.757, 1.149, 14.549], [6.291, 6.046, 15.618], [6.294, 9.449, 15.765], [3.148, 2.668, 16.049], [3.14, 9.471, 15.949], [3.151, 6.005, 15.947], [6.288, 2.684, 16.161], [4.747, 4.529, 17.74], [4.729, 0.824, 17.677], [4.752, 7.71, 17.427], [1.537, 4.515, 17.737], [1.555, 0.849, 17.727], [1.541, 7.687, 17.38], [3.14, 2.664, 19.23], [3.13, 9.385, 19.276], [3.134, 6.176, 19.26], [6.291, 2.651, 19.295], [6.304, 9.385, 19.234], [6.3, 6.181, 19.331], [4.706, 4.328, 20.817], [4.719, 0.922, 20.827], [4.747, 8.079, 21.098], [1.563, 4.329, 20.838], [1.567, 0.904, 20.903], [1.532, 8.057, 21.092]]}}], "notes_on_the_results": {"notes": ["in cell 1 one or more of the contact's atoms have at least four N neighbours, as in their nitride, which the mixed layer's thickness can miss; the barrier is that of this reacted interface", "in cell 1 the two interfaces together hold much more N than the semiconductor's formula gives, as the search could add and remove atoms; a real contact with less N to draw on could have another barrier", "in its cell the two crystals have mixed, so the interface isn't abrupt: the barrier there is that of the mixed layer found, and not of the contact's own crystal and face, and the interface energy includes the heat of that reaction, as far as this thin cell and short search let it go", "the search could add or remove atoms at the chemical potentials given, as if from a reservoir, and the interface energy includes what that gained; had the two crystals been their only source, with pure elements left over or the alloy's proportions shifted, the same cells would give 1.44 J/m², or less if those elements reacted in turn"]}, "run_times": ["structure search with the learned potential PET-MAD (185 atoms): 799 s on 16 vCPUs (AMD EPYC).", "r²SCAN relaxation in our DFT code (185 atoms): 382 s on 16 vCPUs (AMD EPYC).", "r²SCAN single point in our DFT code (185 atoms): 1,071 s on 16 vCPUs (AMD EPYC)."]}